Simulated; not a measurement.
{"formula": "ScPdPt", "space_group": "P6_3/mmc", "property": "optical response and colour of a metal", "method": {"name": "r²SCAN", "program": "dft", "known_error": "In our tests on 21 metals, its reflectance near 633 nm missed the measured one by 4 percentage points in the median, but by 19 to 28 in copper, TiN and AuAl₂, and in an earlier test by 38 in VN."}, "notes": ["The spectrum is that of independent particles, without local fields or spin–orbit coupling. The free electrons' damping isn't calculated, but taken as 0.1 eV. The transitions between bands are smeared by 0.1 eV, and their lifetimes, which would smooth peaks and dips, are left out.", "A reflectance is a flat surface's at normal incidence, and the colour is that of its mirror reflection in daylight. They and ε are means over polarisations. The film is free-standing and has that mean ε, and the sunlight is AM1.5G. The sphere is far smaller than the wavelength, and a value for a range is a mean over photon energy. The dip is the lowest clear local minimum from 390 to 750 nm, and its place is only rough.", "The lowest plasmon is taken as the first energy at which ε₁ rises through zero with an ε₂ under 2, or under 5 if that zero is sharp. The strongest peak of energy loss can lie far higher. Over 8 eV ε₁ often grazes zero, so the plasmon can be many eV wide, and another zero could have counted. Its energy hasn't been tested against measurement."], "values": {"unscreened_plasma_energy_of_free_electrons_eV": 4.77, "polarisation_of_plasmon_and_onset": "none, as they are those of the mean ε", "lowest_plasmon_eV": 11.37, "interband_onset_eV": null, "reflectance_percent": {"450 nm": 46, "550 nm": 44, "633 nm": 47, "650 nm": 48}, "permittivity_at_633_nm": {"ε1": 1.0, "ε2": 15}, "dip_in_reflectance": {"wavelength_nm": 560, "reflectance_percent": 44}, "interband_ε2": {"0.5 eV": 18, "0.75 eV": 31, "1 eV": 31, "1.25 eV": 26, "1.5 eV": 25, "2 eV": 14, "3 eV": 19, "5 eV": 11}, "colour_CIELAB": {"L*": 73, "a*": 1, "b*": -1, "C*": 2}, "sunlight_absorbed_by_an_opaque_piece_percent": 45, "daylight_through_a_10_nm_film_percent": 29, "width_of_hyperbolic_range_eV": 0.0, "absorption_of_a_small_sphere_in_water_um2_per_um3": {"400 to 700 nm": 14, "700 to 1350 nm": 5.8}, "mean_interband_ε2_from_800_to_2500_nm": 27}, "structure": {"cell": {"a": 4.519, "c": 5.542}, "sites": [["Sc", "2c", "1/3", "2/3", 0.25], ["Pd", "2d", "1/3", "2/3", 0.75], ["Pt", "2a", 0, 0, 0]], "relaxed_in": "r²SCAN", "starting_structure": "a calculated one from the Alexandria database"}, "ground_state": {"method": "r²SCAN", "program": "dft", "energy_above_hull_meV_per_atom": 27, "magnetic_order": "none"}, "notes_on_the_results": {"notes": ["The free electrons' plasma energy is 4.77 eV (4.7 across c and 4.8 along c). The mean ε₁ first rises through zero at 1.22 eV, but with an ε₂ of 27 that is too damped to count as a plasmon. The lowest zero that is sharp, or has little loss, is the plasmon at 11.37 eV.", "Up to 8 eV, the mean ε₂ of the transitions between bands has local peaks of 33 at 0.9 eV, 19 at 3.0 eV and 17 at 4.6 eV. It is already over 1 at 0.3 eV, the lowest energy that is looked at, so no onset is given. A clear window, in which it stays under 1 just above the plasmon, is looked for only where the plasmon lies under 5 eV.", "At 633 nm, by axis, ε is 2.3 + 13i across c and −1.6 + 17i along c. Depending on the polarisation, it reflects 44% across c and 53% along c, a contrast of 9 points.", "The absorption of a small sphere of it in water has no strong, clear peak between 0.5 and 5 eV, but rises to 47 μm² per μm³ by 5 eV. The sphere's plasmon needs ε₁ near −3.5 and a small ε₂.", "From 2.98 eV to 4.58 eV, ε₁ is negative for one polarisation and positive for another, and that is the widest of several such stretches. But to count as hyperbolic it has to be larger in size than ε₂ in both, and no such range is 0.05 eV wide. Within that stretch it comes nearest at 4.19 eV, where ε is 3.7 + 13i across c and −2.8 + 10i along c."]}, "run_times": {"this_property": ["r²SCAN single point with independent-particle optics (6 atoms, 800 k-points, 108 bands, k·p interpolation between the k-points): 68 s on 4 vCPUs (AMD EPYC)."]}}